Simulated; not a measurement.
{"formula": "C18H34MnN4O14", "space_group": "P-1", "property": "magnetic ground state among collinear orders", "method": {"name": "r²SCAN+rVV10", "program": "dft", "known_error": "On insulators without a U in our tests, it told rightly whether a magnet has a net moment or is an antiferromagnet in 124 of 135, missed measured ordered moments by 0.4 μB on average, and gave an order to 9 of 22 that really have none. Its competing phases and elements may have used any of our builds. Put on one zero, their energies agreed within 0.13 meV per atom in nine of ten, but about one magnetic run in fifty ended in another state."}, "notes": ["The moments are spins alone, and a site's is that within a sphere whose radius is about 0.4 of its atom's shortest bond.", "Without a U, the gap in r²SCAN+rVV10 of a compound with moments on an open d shell can be several times too narrow."], "caution": "Some of these results are doubtful; see the notes after them.", "values": {"magnetic_order": "ferromagnetic", "kind_of_order_is_decided_in_this_method": false, "net_moment_μB_per_formula_unit": 5.0, "magnetisation_T": 0.093, "site_moments_μB": {"Mn": 4.18}}, "structure": {"cell": {"a": 7.354, "b": 9.079, "c": 10.264, "alpha": 92.57, "beta": 93.94, "gamma": 112.63}, "sites": [["N", "2i", 0.1835, 0.9681, 0.3709], ["N", "2i", 0.2545, 0.1927, 0.5125], ["H", "2i", 0.0755, 0.6629, 0.9356], ["H", "2i", 0.1146, 0.7693, 0.2433], ["H", "2i", 0.1375, 0.5092, 0.1207], ["H", "2i", 0.1444, 0.0286, 0.2981], ["H", "2i", 0.1908, 0.6079, 0.4153], ["H", "2i", 0.1803, 0.5995, 0.6836], ["H", "2i", 0.233, 0.2541, 0.4352], ["H", "2i", 0.3288, 0.9112, 0.0537], ["H", "2i", 0.3203, 0.2548, 0.6004], ["H", "2i", 0.3269, 0.0163, 0.6917], ["H", "2i", 0.3508, 0.7796, 0.7689], ["H", "2i", 0.3665, 0.6593, 0.9922], ["H", "2i", 0.3968, 0.0922, 0.0199], ["H", "2i", 0.3933, 0.4112, 0.7974], ["H", "2i", 0.4295, 0.6733, 0.6517], ["H", "2i", 0.415, 0.5425, 0.2776], ["H", "2i", 0.4664, 0.731, 0.1314], ["Mn", "1a", 0, 0, 0], ["C", "2i", 0.0846, 0.3826, 0.089], ["C", "2i", 0.1208, 0.2905, 0.2013], ["C", "2i", 0.1649, 0.8154, 0.3439], ["C", "2i", 0.1737, 0.3589, 0.9639], ["C", "2i", 0.2053, 0.7296, 0.4392], ["C", "2i", 0.242, 0.0435, 0.4931], ["C", "2i", 0.2659, 0.802, 0.5686], ["C", "2i", 0.2836, 0.9572, 0.5939], ["C", "2i", 0.3089, 0.7097, 0.6746], ["O", "2i", 0.0489, 0.1392, 0.1867], ["O", "2i", 0.1318, 0.2185, 0.9153], ["O", "2i", 0.2183, 0.3699, 0.3042], ["O", "2i", 0.2813, 0.4812, 0.9113], ["O", "2i", 0.2935, 1.0049, 0.0589], ["O", "2i", 0.4177, 0.7612, 0.0487], ["O", "2i", 0.4691, 0.3655, 0.7442]], "relaxed_in": "r²SCAN+rVV10", "starting_structure": "a measured one from the Crystallography Open Database"}, "ground_state": {"method": "r²SCAN+rVV10", "program": "dft", "energy_above_hull_meV_per_atom": 94}, "notes_on_the_results": {"notes": ["Its volume ends 6% smaller than in the measured structure from which it began. The calculation leaves out thermal and zero-point expansion.", "The magnetic order is undecided, since the lowest states are too close to rank with confidence. One of them has opposed spins and no net moment, and the values are for another. The spins lie 7.4 Å or more apart and hardly couple, so they would be paramagnetic at all but the lowest temperatures.", "This is the lowest state found from eight collinear starts. With the full k-points, and relaxed only where that promised a gain, the best other state, in which the share of Mn–Mn pairs that are opposed is all at 7.35 Å, all at 9.08 Å and all at 10.26 Å, lies within 0.1 meV per Mn of it.", "Holding a net 1 μB per Mn in place of 5 costs 1.9 eV with no atom moved, so that wasn't relaxed. Holding a net 3 μB per Mn in place of 5 costs 1.7 eV with no atom moved, so that wasn't relaxed."]}}